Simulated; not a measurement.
{"formula": "La4Se5S", "space_group": "Immm", "property": "spin–orbit splittings at the band edges", "method": {"name": "r²SCAN with spin–orbit coupling", "program": "dft", "known_error": "In our tests on 11 semiconductors with no atom heavier than tellurium, r²SCAN's split-off energies were typically 5% under the measured ones (in Carrier and Wei, arXiv:cond-mat/0403409), while its gaps are usually too narrow, and its spin splittings have had only one test against measurement (Sakano et al., arXiv:1205.3005)."}, "notes": ["The bands, and so the gap, were made self-consistent with spin–orbit coupling, with no atom moved.", "The crystal has an inversion, which with time reversal keeps every level twofold, so no band's spins are split.", "Coordinates of k are in the reciprocal axes of the conventional cell."], "caution": "The crystal's structure or ground state is in some doubt; see the notes after the results.", "structure": {"cell": {"a": 4.348, "b": 8.082, "c": 17.725}, "sites": [["La", "4g", 0, 0.252, 0], ["La", "4i", 0, 0, 0.2894], ["Se", "2b", 0, 0.5, 0.5], ["Se", "8l", 0, 0.2596, 0.1653], ["S", "2c", 0.5, 0.5, 0]], "relaxed_in": "r²SCAN+rVV10", "starting_structure": "a calculated one from the Alexandria database"}, "values": {"r²SCAN_gap_without_the_coupling_eV": 0.99, "r²SCAN_gap_with_the_coupling_eV": 0.95, "valence_top_at": "near k = (0.22, 0, 0)", "conduction_bottom_at": "zone-boundary point k = (0, 0, 1)", "valence_spin_splitting_meV": 0, "valence_spin_splitting_coefficient_α_eV_Å": 0, "conduction_spin_splitting_meV": 0, "conduction_spin_splitting_coefficient_α_eV_Å": 0}, "ground_state": {"method": "r²SCAN+rVV10", "program": "dft", "energy_above_hull_meV_per_atom": 116, "magnetic_order": "none"}, "notes_on_the_results": {"notes": ["Without the coupling, neither edge is a threefold level that lies clear of the other bands, so no split-off energy is given.", "The remaining notes are on the crystal's structure and ground state.", "At its size, the gap in r²SCAN+rVV10 is typically 20 to 40% too narrow, by our tests, and can be under half the real one."]}, "run_times": {"this_property": ["r²SCAN single point, 2 runs (10 atoms): 11 s (36 k-points) and 11 s (135 k-points) on 4 vCPUs (AMD EPYC).", "r²SCAN single point with band energies (10 atoms, 80 k-points, bands at 78 k-points): 13 s on 16 vCPUs (AMD EPYC).", "r²SCAN single point with band energies, 2 runs (10 atoms, 80 k-points): 14 s (bands at 11 k-points) and 16 s (bands at 22 k-points) on 4 vCPUs (AMD EPYC).", "r²SCAN+SOC single point with band energies (10 atoms, 48 k-points, with a search for the band edges over many further k-points): 20 s on 16 vCPUs (AMD EPYC).", "Together these used 12 vCPU-minutes."]}}